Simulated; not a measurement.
{"formula": "C4H6O6", "space_group": "P-1", "property": "spin–orbit splittings at the band edges", "method": {"name": "r²SCAN with spin–orbit coupling", "program": "dft", "known_error": "In our tests on 11 semiconductors with no atom heavier than tellurium, r²SCAN's split-off energies were typically 5% under the measured ones (in Carrier and Wei, arXiv:cond-mat/0403409), while its gaps are usually too narrow, and its spin splittings have had only one test against measurement (Sakano et al., arXiv:1205.3005)."}, "notes": ["The bands, and so the gap, were made self-consistent with spin–orbit coupling, with no atom moved.", "The crystal has an inversion, which with time reversal keeps every level twofold, so no band's spins are split.", "Coordinates of k are in the reciprocal axes of the conventional cell.", "The remaining notes are on the crystal's structure and ground state.", "In a crystal of molecules, the gap in r²SCAN+rVV10 was typically 35 to 45% narrower than by G₀W₀ in our tests."], "values": {"r²SCAN_gap_without_the_coupling_eV": 4.48, "r²SCAN_gap_with_the_coupling_eV": 4.48, "valence_top_at": "near k = (0.12, 0.04, 0.25)", "conduction_bottom_at": "near k = (0.21, 0.29, −0.25)", "valence_spin_splitting_meV": 0, "valence_spin_splitting_coefficient_α_eV_Å": 0, "conduction_spin_splitting_meV": 0, "conduction_spin_splitting_coefficient_α_eV_Å": 0}, "structure": {"cell": {"a": 4.773, "b": 6.306, "c": 9.016, "alpha": 75.2, "beta": 89.53, "gamma": 78.42}, "sites": [["C", "2i", 0.0582, 0.2965, 0.3068], ["C", "2i", 0.0678, 0.8147, 0.8048], ["C", "2i", 0.1758, 0.1017, 0.1028], ["C", "2i", 0.1824, 0.6071, 0.6037], ["H", "2i", 0.0888, 0.5766, 0.1553], ["H", "2i", 0.1421, 0.9617, 0.7354], ["H", "2i", 0.2053, 0.1642, 0.3889], ["H", "2i", 0.4542, 0.6251, 0.8559], ["H", "2i", 0.4667, 0.693, 0.4615], ["H", "2i", 0.4599, 0.1034, 0.8749], ["O", "2i", 0.1826, 0.1771, 0.9631], ["O", "2i", 0.213, 0.4566, 0.2319], ["O", "2i", 0.2545, 0.4058, 0.615], ["O", "2i", 0.2785, 0.6662, 0.9083], ["O", "2i", 0.3024, 0.7618, 0.5177], ["O", "2i", 0.3748, 0.9476, 0.1874]], "relaxed_in": "r²SCAN+rVV10", "starting_structure": "a measured one from the Crystallography Open Database"}, "ground_state": {"method": "r²SCAN+rVV10", "program": "dft", "energy_above_hull_meV_per_atom": 125, "magnetic_order": "none"}, "notes_on_the_results": {"notes": ["Without the coupling, neither edge is a threefold level that lies clear of the other bands, so no split-off energy is given.", "The remaining notes are on the crystal's structure and ground state.", "Its volume ends 7% smaller than in the measured structure from which it began. The calculation leaves out thermal and zero-point expansion."]}, "run_times": {"this_property": ["r²SCAN single point, 2 runs (32 atoms): 6 s (40 k-points) and 9 s (160 k-points) on 16 vCPUs (AMD EPYC).", "r²SCAN single point with band energies, 2 runs (32 atoms, 40 k-points): 11 s (bands at 140 k-points) and 11 s (bands at 46 k-points) on 16 vCPUs (Intel Xeon).", "r²SCAN+SOC single point with band energies (32 atoms, 40 k-points, with a search for the band edges over many further k-points): 11 s on 16 vCPUs (AMD EPYC).", "Together these used 13 vCPU-minutes."]}}